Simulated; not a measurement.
{"material": "amorphous Zr₀.₆Al₀.₄O₁.₈ on GaN", "family": "amorphous insulators on GaN and silicon carbide", "design": {"channel": "GaN", "host": "Zr", "guest": "Al", "share": 0.4, "nitrogen": 0}, "what": "one periodic stack of amorphous Zr₀.₆Al₀.₄O₁.₈ and GaN(0001), with two interfaces", "formula": "Al16Ga120Zr24H18N120O81", "method": "Quenched from the melt with the learned potential PET-MAD, and partly relaxed in r²SCAN with the channel's inner planes held. The barriers use this stack's line-up, HSE06 edges for the channel, and dielectric-dependent PBE0 edges for the vibrating glass. The channel is two mirrored halves, whose backs are capped with hydrogen and face each other across a gap.", "check_against_measurements": {"summary": "Barriers for holes were compared with 18 photoemission values from three groups, mostly of simple oxides on GaN. A change of insulator within one group's values was 0.63 eV off, against 1.03 eV for predicting no change, but among the metal oxides alone it was hardly better than predicting no change. Barriers for electrons failed the same check (1.6 eV off, no better than no change), and oxynitrides, the interface's own dipole and the other properties are unchecked.", "properties": {"barrier for holes": {"bar": "missed, with an error in a change of 0.63 eV, where 0.5 was allowed and predicting no change gives 1.03", "least_change_taken_as_resolved": "0.65 eV"}}, "failed": {"barrier for electrons": "an error in a change of 1.63 eV, against a bar of 0.50 and 1.60 for predicting no change"}}, "known_limit": "Against 12 measured cases on GaN and SiC, ten of this method's conduction edges were within about 0.8 eV, as often high as low. MgO's was about 3 eV too low, and that of an oxide of Al and Ti 1.5 eV too high. So a change in the barrier for electrons between insulators was no better than predicting none.", "caveats": ["By our own rule, a cell is partly crystallised if its cations' strongest Bragg peak is over half a perfect crystal's. Glassy ones have 0.15 to 0.4 of it, and some lie between.", "The hybrid's gaps of these glasses can miss those of real films by about 2 eV either way. Silica's is 9.9 eV against a measured 8.9 (Afanas'ev and Stesmans, 2000), and MgO's barriers on GaN are 2.3 eV for holes and 0.1 for electrons, against a measured 1.2 and 2.8 (Supardan and colleagues, 2019)."], "against_photoemission": "This very pair wasn't compared. In the check's ZrO₂ on GaN, the insulator's conduction edge over the channel's valence edge is 0.32 eV below one group's measured value, and the barrier for holes is 0.75 eV above one group's measured value. This design may miss by another amount.", "quench_ps": 13.8, "partly_crystallised": false, "strongest_bragg_peak_of_the_cations": 0.346, "barriers_ev": {"electrons": 1.504, "holes": 1.423}, "r2scan_gap_at_one_k_point_ev": 2.347, "largest_force_left_ev_angstrom": 0.1, "structure_from_learned_potential": {"lattice_angstrom": [[9.567, 5.524, 0.0], [-9.567, 5.524, 0.0], [0.0, 0.0, 45.299]], "sites_fractional": [["Ga", 0.0057, 0.4966, 0.6163], ["Ga", 0.1709, 0.8353, 0.6198], ["Ga", 0.0048, 0.0013, 0.6193], ["Ga", 0.1678, 0.3294, 0.6187], ["Ga", 0.3426, 0.6682, 0.6218], ["Ga", 0.3348, 0.1665, 0.6199], ["Ga", 0.5066, 0.5023, 0.6211], ["Ga", 0.6736, 0.8389, 0.6174], ["Ga", 0.5035, 0.0064, 0.6196], ["Ga", 0.67, 0.3385, 0.6204], ["Ga", 0.8425, 0.6722, 0.6189], ["Ga", 0.8363, 0.1669, 0.6203], ["N", 0.1745, 0.6686, 0.6066], ["N", 0.3356, 0.0011, 0.6049], ["N", 0.1705, 0.1651, 0.6046], ["N", 0.338, 0.4994, 0.6064], ["N", 0.5038, 0.8379, 0.6059], ["N", 0.5023, 0.3343, 0.6063], ["N", 0.6722, 0.6682, 0.6055], ["N", 0.8403, 0.0049, 0.6045], ["N", 0.6722, 0.1727, 0.6061], ["N", 0.8376, 0.5023, 0.605], ["N", 0.0059, 0.8359, 0.6046], ["N", 0.0021, 0.3291, 0.604], ["Ga", 0.1686, 0.6678, 0.5626], ["Ga", 0.3335, 0.0004, 0.5622], ["Ga", 0.1671, 0.1661, 0.562], ["Ga", 0.3341, 0.4999, 0.5628], ["Ga", 0.4999, 0.834, 0.5625], ["Ga", 0.5002, 0.3334, 0.5627], ["Ga", 0.6673, 0.6663, 0.5622], ["Ga", 0.8349, 0.0014, 0.5619], ["Ga", 0.6678, 0.1677, 0.5626], ["Ga", 0.8331, 0.5001, 0.562], ["Ga", 0.0008, 0.8339, 0.5619], ["Ga", 0.9998, 0.3317, 0.5615], ["N", 0.0, 0.5, 0.5479], ["N", 0.1667, 0.8333, 0.5479], ["N", 0.0, 0.0, 0.5479], ["N", 0.1667, 0.3333, 0.5479], ["N", 0.3333, 0.6667, 0.5479], ["N", 0.3333, 0.1667, 0.5479], ["N", 0.5, 0.5, 0.5479], ["N", 0.6667, 0.8333, 0.5479], ["N", 0.5, 0.0, 0.5479], ["N", 0.6667, 0.3333, 0.5479], ["N", 0.8333, 0.6667, 0.5479], ["N", 0.8333, 0.1667, 0.5479], ["Ga", 0.0, 0.5, 0.5047], ["Ga", 0.1667, 0.8333, 0.5047], ["Ga", 0.0, 0.0, 0.5047], ["Ga", 0.1667, 0.3333, 0.5047], ["Ga", 0.3333, 0.6667, 0.5047], ["Ga", 0.3333, 0.1667, 0.5047], ["Ga", 0.5, 0.5, 0.5047], ["Ga", 0.6667, 0.8333, 0.5047], ["Ga", 0.5, 0.0, 0.5047], ["Ga", 0.6667, 0.3333, 0.5047], ["Ga", 0.8333, 0.6667, 0.5047], ["Ga", 0.8333, 0.1667, 0.5047], ["N", 0.1667, 0.6667, 0.4906], ["N", 0.3333, 1.0, 0.4906], ["N", 0.1667, 0.1667, 0.4906], ["N", 0.3333, 0.5, 0.4906], ["N", 0.5, 0.8333, 0.4906], ["N", 0.5, 0.3333, 0.4906], ["N", 0.6667, 0.6667, 0.4906], ["N", 0.8333, 1.0, 0.4906], ["N", 0.6667, 0.1667, 0.4906], ["N", 0.8333, 0.5, 0.4906], ["N", 0.0, 0.8333, 0.4906], ["N", 1.0, 0.3333, 0.4906], ["Ga", 0.1667, 0.6667, 0.4474], ["Ga", 0.3333, 1.0, 0.4474], ["Ga", 0.1667, 0.1667, 0.4474], ["Ga", 0.3333, 0.5, 0.4474], ["Ga", 0.5, 0.8333, 0.4474], ["Ga", 0.5, 0.3333, 0.4474], ["Ga", 0.6667, 0.6667, 0.4474], ["Ga", 0.8333, 1.0, 0.4474], ["Ga", 0.6667, 0.1667, 0.4474], ["Ga", 0.8333, 0.5, 0.4474], ["Ga", 0.0, 0.8333, 0.4474], ["Ga", 1.0, 0.3333, 0.4474], ["N", 0.0, 0.5, 0.4333], ["N", 0.1667, 0.8333, 0.4333], ["N", 0.0, 0.0, 0.4333], ["N", 0.1667, 0.3333, 0.4333], ["N", 0.3333, 0.6667, 0.4333], ["N", 0.3333, 0.1667, 0.4333], ["N", 0.5, 0.5, 0.4333], ["N", 0.6667, 0.8333, 0.4333], ["N", 0.5, 0.0, 0.4333], ["N", 0.6667, 0.3333, 0.4333], ["N", 0.8333, 0.6667, 0.4333], ["N", 0.8333, 0.1667, 0.4333], ["Ga", 0.0, 0.5, 0.39], ["Ga", 0.1667, 0.8333, 0.39], ["Ga", 0.0, 0.0, 0.39], ["Ga", 0.1667, 0.3333, 0.39], ["Ga", 0.3333, 0.6667, 0.39], ["Ga", 0.3333, 0.1667, 0.39], ["Ga", 0.5, 0.5, 0.39], ["Ga", 0.6667, 0.8333, 0.39], ["Ga", 0.5, 0.0, 0.39], ["Ga", 0.6667, 0.3333, 0.39], ["Ga", 0.8333, 0.6667, 0.39], ["Ga", 0.8333, 0.1667, 0.39], ["N", 0.1667, 0.6667, 0.3759], ["N", 0.3333, 1.0, 0.3759], ["N", 0.1667, 0.1667, 0.3759], ["N", 0.3333, 0.5, 0.3759], ["N", 0.5, 0.8333, 0.3759], ["N", 0.5, 0.3333, 0.3759], ["N", 0.6667, 0.6667, 0.3759], ["N", 0.8333, 1.0, 0.3759], ["N", 0.6667, 0.1667, 0.3759], ["N", 0.8333, 0.5, 0.3759], ["N", 0.0, 0.8333, 0.3759], ["N", 1.0, 0.3333, 0.3759], ["H", 0.3333, 1.0, 0.3534], ["H", 0.1667, 0.1667, 0.3534], ["H", 0.3333, 0.5, 0.3534], ["H", 0.5, 0.8333, 0.3534], ["H", 0.6667, 0.6667, 0.3534], ["H", 0.6667, 0.1667, 0.3534], ["H", 0.8333, 0.5, 0.3534], ["H", 0.0, 0.8333, 0.3534], ["H", 1.0, 0.3333, 0.3534], ["Ga", 0.9939, 0.4997, 0.0008], ["Ga", 0.1614, 0.8312, 0.0006], ["Ga", 0.9975, 0.999, 0.9989], ["Ga", 0.1646, 0.3327, 0.0006], ["Ga", 0.3288, 0.6662, 0.9977], ["Ga", 0.3301, 0.1685, 0.0014], ["Ga", 0.4982, 0.5007, 0.0001], ["Ga", 0.6656, 0.8311, 0.0008], ["Ga", 0.4985, 0.9989, 0.9991], ["Ga", 0.6638, 0.3312, 1.0], ["Ga", 0.8278, 0.6629, 0.0022], ["Ga", 0.8312, 0.1635, 0.0009], ["N", 0.1637, 0.6658, 0.0139], ["N", 0.3308, 0.999, 0.0131], ["N", 0.1634, 0.1673, 0.0148], ["N", 0.3318, 0.5023, 0.0134], ["N", 0.4947, 0.831, 0.0133], ["N", 0.4982, 0.3334, 0.0144], ["N", 0.6626, 0.6643, 0.015], ["N", 0.8329, 0.9976, 0.0149], ["N", 0.6625, 0.1649, 0.014], ["N", 0.8282, 0.4956, 0.0151], ["N", 0.9958, 0.8304, 0.0145], ["N", 0.9981, 0.3338, 0.0138], ["Ga", 0.1669, 0.6667, 0.057], ["Ga", 0.3335, 0.9998, 0.0569], ["Ga", 0.1658, 0.1665, 0.0575], ["Ga", 0.3335, 0.5009, 0.0568], ["Ga", 0.499, 0.8328, 0.0567], ["Ga", 0.5002, 0.3336, 0.0573], ["Ga", 0.666, 0.6664, 0.0577], ["Ga", 0.8338, 0.9995, 0.0573], ["Ga", 0.6659, 0.1664, 0.0571], ["Ga", 0.8326, 0.499, 0.0578], ["Ga", 0.9997, 0.8335, 0.0573], ["Ga", 0.9998, 0.3334, 0.0572], ["N", 0.0, 0.5, 0.0715], ["N", 0.1667, 0.8333, 0.0715], ["N", 0.0, 0.0, 0.0715], ["N", 0.1667, 0.3333, 0.0715], ["N", 0.3333, 0.6667, 0.0715], ["N", 0.3333, 0.1667, 0.0715], ["N", 0.5, 0.5, 0.0715], ["N", 0.6667, 0.8333, 0.0715], ["N", 0.5, 0.0, 0.0715], ["N", 0.6667, 0.3333, 0.0715], ["N", 0.8333, 0.6667, 0.0715], ["N", 0.8333, 0.1667, 0.0715], ["Ga", 0.0, 0.5, 0.1147], ["Ga", 0.1667, 0.8333, 0.1147], ["Ga", 0.0, 0.0, 0.1147], ["Ga", 0.1667, 0.3333, 0.1147], ["Ga", 0.3333, 0.6667, 0.1147], ["Ga", 0.3333, 0.1667, 0.1147], ["Ga", 0.5, 0.5, 0.1147], ["Ga", 0.6667, 0.8333, 0.1147], ["Ga", 0.5, 0.0, 0.1147], ["Ga", 0.6667, 0.3333, 0.1147], ["Ga", 0.8333, 0.6667, 0.1147], ["Ga", 0.8333, 0.1667, 0.1147], ["N", 0.1667, 0.6667, 0.1288], ["N", 0.3333, 1.0, 0.1288], ["N", 0.1667, 0.1667, 0.1288], ["N", 0.3333, 0.5, 0.1288], ["N", 0.5, 0.8333, 0.1288], ["N", 0.5, 0.3333, 0.1288], ["N", 0.6667, 0.6667, 0.1288], ["N", 0.8333, 1.0, 0.1288], ["N", 0.6667, 0.1667, 0.1288], ["N", 0.8333, 0.5, 0.1288], ["N", 0.0, 0.8333, 0.1288], ["N", 1.0, 0.3333, 0.1288], ["Ga", 0.1667, 0.6667, 0.172], ["Ga", 0.3333, 1.0, 0.172], ["Ga", 0.1667, 0.1667, 0.172], ["Ga", 0.3333, 0.5, 0.172], ["Ga", 0.5, 0.8333, 0.172], ["Ga", 0.5, 0.3333, 0.172], ["Ga", 0.6667, 0.6667, 0.172], ["Ga", 0.8333, 1.0, 0.172], ["Ga", 0.6667, 0.1667, 0.172], ["Ga", 0.8333, 0.5, 0.172], ["Ga", 0.0, 0.8333, 0.172], ["Ga", 1.0, 0.3333, 0.172], ["N", 0.0, 0.5, 0.1861], ["N", 0.1667, 0.8333, 0.1861], ["N", 0.0, 0.0, 0.1861], ["N", 0.1667, 0.3333, 0.1861], ["N", 0.3333, 0.6667, 0.1861], ["N", 0.3333, 0.1667, 0.1861], ["N", 0.5, 0.5, 0.1861], ["N", 0.6667, 0.8333, 0.1861], ["N", 0.5, 0.0, 0.1861], ["N", 0.6667, 0.3333, 0.1861], ["N", 0.8333, 0.6667, 0.1861], ["N", 0.8333, 0.1667, 0.1861], ["Ga", 0.0, 0.5, 0.2293], ["Ga", 0.1667, 0.8333, 0.2293], ["Ga", 0.0, 0.0, 0.2293], ["Ga", 0.1667, 0.3333, 0.2293], ["Ga", 0.3333, 0.6667, 0.2293], ["Ga", 0.3333, 0.1667, 0.2293], ["Ga", 0.5, 0.5, 0.2293], ["Ga", 0.6667, 0.8333, 0.2293], ["Ga", 0.5, 0.0, 0.2293], ["Ga", 0.6667, 0.3333, 0.2293], ["Ga", 0.8333, 0.6667, 0.2293], ["Ga", 0.8333, 0.1667, 0.2293], ["N", 0.1667, 0.6667, 0.2435], ["N", 0.3333, 1.0, 0.2435], ["N", 0.1667, 0.1667, 0.2435], ["N", 0.3333, 0.5, 0.2435], ["N", 0.5, 0.8333, 0.2435], ["N", 0.5, 0.3333, 0.2435], ["N", 0.6667, 0.6667, 0.2435], ["N", 0.8333, 1.0, 0.2435], ["N", 0.6667, 0.1667, 0.2435], ["N", 0.8333, 0.5, 0.2435], ["N", 0.0, 0.8333, 0.2435], ["N", 1.0, 0.3333, 0.2435], ["H", 0.3333, 1.0, 0.266], ["H", 0.1667, 0.1667, 0.266], ["H", 0.3333, 0.5, 0.266], ["H", 0.5, 0.8333, 0.266], ["H", 0.6667, 0.6667, 0.266], ["H", 0.6667, 0.1667, 0.266], ["H", 0.8333, 0.5, 0.266], ["H", 0.0, 0.8333, 0.266], ["H", 1.0, 0.3333, 0.266], ["O", 0.325, 0.1607, 0.6611], ["Zr", 0.6098, 0.6937, 0.6875], ["O", 0.3708, 0.3571, 0.8459], ["O", 0.7723, 0.5786, 0.9096], ["O", 0.1756, 0.8622, 0.6607], ["O", 0.3373, 0.6946, 0.8535], ["O", 0.2805, 0.4572, 0.9045], ["O", 0.6896, 0.3792, 0.662], ["O", 0.1857, 0.009, 0.7054], ["O", 0.6687, 0.3695, 0.7879], ["O", 0.6277, 0.1156, 0.7506], ["O", 0.494, 0.8424, 0.907], ["O", 0.9094, 0.489, 0.7066], ["Al", 0.5149, 0.8145, 0.8685], ["O", 0.2581, 0.8439, 0.8815], ["Zr", 0.158, 0.2202, 0.8308], ["O", 0.8616, 0.5748, 0.7561], ["O", 0.5468, 0.5194, 0.6617], ["Zr", 0.3478, 0.434, 0.7421], ["O", 0.0152, 0.9341, 0.7575], ["O", 0.1816, 0.356, 0.959], ["Zr", 0.3274, 0.333, 0.9327], ["O", 0.6501, 0.3361, 0.9585], ["O", 0.0234, 0.9977, 0.9599], ["Zr", 0.9898, 0.3218, 0.6891], ["Zr", 0.1485, 0.708, 0.8464], ["Al", 0.5742, 0.4043, 0.6918], ["O", 0.7508, 0.2729, 0.8496], ["O", 0.9815, 0.46, 0.6563], ["O", 0.9821, 0.3563, 0.9022], ["O", 0.1539, 0.7548, 0.7584], ["Al", 0.284, 0.7054, 0.7518], ["Al", 0.0309, 0.6173, 0.7322], ["O", 0.4446, 0.629, 0.7164], ["Al", 0.1469, 0.9071, 0.7411], ["O", 0.8124, 0.1433, 0.9616], ["O", 0.1232, 0.6448, 0.9133], ["Zr", 0.8239, 0.7258, 0.7403], ["O", 0.4926, 0.0439, 0.659], ["Al", 0.8434, 0.9921, 0.6813], ["O", 0.62, 0.2956, 0.7147], ["Zr", 0.1152, 0.4718, 0.9335], ["O", 0.658, 0.4774, 0.8369], ["Al", 0.3068, 0.0264, 0.8023], ["O", 0.8248, 0.0254, 0.904], ["O", 0.0113, 0.4551, 0.7504], ["Zr", 0.7477, 0.6294, 0.8677], ["Zr", 0.3448, 0.5133, 0.8623], ["O", 0.6823, 0.1573, 0.9102], ["Zr", 0.6328, 0.1253, 0.6957], ["O", 0.2793, 0.168, 0.8056], ["Zr", 0.2748, 0.0284, 0.8792], ["O", 0.8925, 0.6772, 0.6595], ["O", 0.8083, 0.6291, 0.9619], ["Zr", 0.6726, 0.9378, 0.7498], ["O", 0.2955, 0.6632, 0.9565], ["O", 0.4464, 0.8542, 0.759], ["O", 0.6866, 0.7671, 0.7585], ["O", 0.0745, 0.2242, 0.7917], ["Al", 0.296, 0.5982, 0.6944], ["O", 0.5549, 0.6695, 0.8666], ["O", 0.048, 0.5524, 0.8155], ["O", 0.1323, 0.2882, 0.6578], ["Zr", 0.823, 0.4401, 0.82], ["Al", 0.6512, 0.489, 0.9416], ["O", 0.1778, 0.4166, 0.834], ["Al", 0.0311, 0.1047, 0.7592], ["O", 0.48, 0.1264, 0.8168], ["O", 0.3174, 0.1725, 0.9604], ["O", 0.8616, 0.3183, 0.7922], ["O", 0.8585, 0.0662, 0.7605], ["O", 0.5117, 0.3545, 0.9154], ["Zr", 0.6835, 0.9858, 0.9375], ["O", 0.0454, 0.8721, 0.9105], ["O", 0.3795, 0.6642, 0.6612], ["Zr", 0.7843, 0.3524, 0.7484], ["O", 0.9267, 0.622, 0.8541], ["Al", 0.1669, 0.0095, 0.9412], ["O", 0.9936, 0.9796, 0.6603], ["O", 0.4012, 0.3487, 0.7065], ["O", 0.821, 0.1446, 0.662], ["O", 0.702, 0.8518, 0.6572], ["Zr", 0.0749, 0.4146, 0.7891], ["Al", 0.4478, 0.0098, 0.748], ["Zr", 0.5333, 0.1823, 0.9267], ["O", 0.0138, 0.7631, 0.7155], ["O", 0.1499, 0.8329, 0.9586], ["O", 0.9868, 0.1344, 0.7025], ["Al", 0.8655, 0.5124, 0.6715], ["O", 0.4515, 0.4315, 0.7773], ["Al", 0.5751, 0.1211, 0.8474], ["O", 0.6724, 0.9553, 0.7056], ["Zr", 0.3207, 0.8178, 0.9268], ["O", 0.2179, 0.8792, 0.8247], ["O", 0.6073, 0.9842, 0.8542], ["Zr", 0.1964, 0.2021, 0.6921], ["Zr", 0.8426, 0.1983, 0.8802], ["O", 0.2131, 0.6677, 0.7148], ["O", 0.824, 0.2381, 0.7154], ["O", 0.5024, 0.9978, 0.9566], ["Zr", 0.9735, 0.682, 0.9331], ["O", 0.2681, 0.5485, 0.7674], ["O", 0.9898, 0.514, 0.9595], ["Zr", 0.4915, 0.3377, 0.8087], ["O", 0.3275, 0.0134, 0.9231], ["O", 0.9815, 0.1558, 0.8593], ["Al", 0.0156, 0.8446, 0.6801], ["O", 0.1316, 0.0432, 0.8547], ["O", 0.1961, 0.1409, 0.9096], ["Al", 0.3228, 0.0093, 0.6785], ["O", 0.6578, 0.8289, 0.9609], ["O", 0.8462, 0.8303, 0.8637], ["O", 0.1919, 0.4192, 0.7051], ["O", 0.3092, 0.0183, 0.7636], ["O", 0.5011, 0.4874, 0.959], ["O", 0.4218, 0.0051, 0.71], ["O", 0.1875, 0.2309, 0.741], ["Zr", 0.9751, 0.9939, 0.8861], ["O", 0.6734, 0.5719, 0.7111], ["O", 0.8275, 0.8358, 0.7018], ["O", 0.4798, 0.1466, 0.8766]]}, "structure_after_r2scan": {"lattice_angstrom": [[9.567, 5.524, 0.0], [-9.567, 5.524, 0.0], [0.0, 0.0, 45.299]], "sites_fractional": [["Ga", 0.0047, 0.4954, 0.6164], ["Ga", 0.1696, 0.8344, 0.6198], ["Ga", 0.0043, 0.0004, 0.6191], ["Ga", 0.167, 0.3282, 0.6187], ["Ga", 0.341, 0.6668, 0.6215], ["Ga", 0.3343, 0.1655, 0.6199], ["Ga", 0.5061, 0.5019, 0.6211], ["Ga", 0.6727, 0.837, 0.6175], ["Ga", 0.5026, 0.0051, 0.6196], ["Ga", 0.6692, 0.3375, 0.6202], ["Ga", 0.8417, 0.6707, 0.6188], ["Ga", 0.8354, 0.1652, 0.6203], ["N", 0.173, 0.6675, 0.6066], ["N", 0.335, 0.0002, 0.6049], ["N", 0.1702, 0.1643, 0.6045], ["N", 0.3372, 0.4982, 0.6063], ["N", 0.5034, 0.837, 0.606], ["N", 0.5017, 0.3336, 0.6063], ["N", 0.6718, 0.6671, 0.6054], ["N", 0.8394, 0.0035, 0.6045], ["N", 0.6716, 0.1716, 0.6062], ["N", 0.837, 0.5012, 0.6049], ["N", 0.005, 0.835, 0.6045], ["N", 0.0013, 0.328, 0.604], ["Ga", 0.1684, 0.6677, 0.5626], ["Ga", 0.3334, 0.0003, 0.5622], ["Ga", 0.1671, 0.1661, 0.562], ["Ga", 0.334, 0.4998, 0.5629], ["Ga", 0.4999, 0.8339, 0.5626], ["Ga", 0.4999, 0.3334, 0.5627], ["Ga", 0.6672, 0.6662, 0.5622], ["Ga", 0.8348, 0.0012, 0.5619], ["Ga", 0.6677, 0.1676, 0.5627], ["Ga", 0.8332, 0.5001, 0.562], ["Ga", 0.0008, 0.8338, 0.5619], ["Ga", 0.9998, 0.3316, 0.5616], ["N", 0.0, 0.5, 0.5479], ["N", 0.1667, 0.8333, 0.5479], ["N", 0.0, 0.0, 0.5479], ["N", 0.1667, 0.3333, 0.5479], ["N", 0.3333, 0.6667, 0.5479], ["N", 0.3333, 0.1667, 0.5479], ["N", 0.5, 0.5, 0.5479], ["N", 0.6667, 0.8333, 0.5479], ["N", 0.5, 0.0, 0.5479], ["N", 0.6667, 0.3333, 0.5479], ["N", 0.8333, 0.6667, 0.5479], ["N", 0.8333, 0.1667, 0.5479], ["Ga", 0.0, 0.5, 0.5047], ["Ga", 0.1667, 0.8333, 0.5047], ["Ga", 0.0, 0.0, 0.5047], ["Ga", 0.1667, 0.3333, 0.5047], ["Ga", 0.3333, 0.6667, 0.5047], ["Ga", 0.3333, 0.1667, 0.5047], ["Ga", 0.5, 0.5, 0.5047], ["Ga", 0.6667, 0.8333, 0.5047], ["Ga", 0.5, 0.0, 0.5047], ["Ga", 0.6667, 0.3333, 0.5047], ["Ga", 0.8333, 0.6667, 0.5047], ["Ga", 0.8333, 0.1667, 0.5047], ["N", 0.1667, 0.6667, 0.4906], ["N", 0.3333, 1.0, 0.4906], ["N", 0.1667, 0.1667, 0.4906], ["N", 0.3333, 0.5, 0.4906], ["N", 0.5, 0.8333, 0.4906], ["N", 0.5, 0.3333, 0.4906], ["N", 0.6667, 0.6667, 0.4906], ["N", 0.8333, 1.0, 0.4906], ["N", 0.6667, 0.1667, 0.4906], ["N", 0.8333, 0.5, 0.4906], ["N", 0.0, 0.8333, 0.4906], ["N", 1.0, 0.3333, 0.4906], ["Ga", 0.1667, 0.6667, 0.4474], ["Ga", 0.3333, 1.0, 0.4474], ["Ga", 0.1667, 0.1667, 0.4474], ["Ga", 0.3333, 0.5, 0.4474], ["Ga", 0.5, 0.8333, 0.4474], ["Ga", 0.5, 0.3333, 0.4474], ["Ga", 0.6667, 0.6667, 0.4474], ["Ga", 0.8333, 1.0, 0.4474], ["Ga", 0.6667, 0.1667, 0.4474], ["Ga", 0.8333, 0.5, 0.4474], ["Ga", 0.0, 0.8333, 0.4474], ["Ga", 1.0, 0.3333, 0.4474], ["N", 0.0, 0.5, 0.4333], ["N", 0.1667, 0.8333, 0.4333], ["N", 0.0, 0.0, 0.4333], ["N", 0.1667, 0.3333, 0.4333], ["N", 0.3333, 0.6667, 0.4333], ["N", 0.3333, 0.1667, 0.4333], ["N", 0.5, 0.5, 0.4333], ["N", 0.6667, 0.8333, 0.4333], ["N", 0.5, 0.0, 0.4333], ["N", 0.6667, 0.3333, 0.4333], ["N", 0.8333, 0.6667, 0.4333], ["N", 0.8333, 0.1667, 0.4333], ["Ga", 0.0, 0.5, 0.39], ["Ga", 0.1667, 0.8333, 0.39], ["Ga", 0.0, 0.0, 0.39], ["Ga", 0.1667, 0.3333, 0.39], ["Ga", 0.3333, 0.6667, 0.39], ["Ga", 0.3333, 0.1667, 0.39], ["Ga", 0.5, 0.5, 0.39], ["Ga", 0.6667, 0.8333, 0.39], ["Ga", 0.5, 0.0, 0.39], ["Ga", 0.6667, 0.3333, 0.39], ["Ga", 0.8333, 0.6667, 0.39], ["Ga", 0.8333, 0.1667, 0.39], ["N", 0.1667, 0.6667, 0.3759], ["N", 0.3333, 1.0, 0.3759], ["N", 0.1667, 0.1667, 0.3759], ["N", 0.3333, 0.5, 0.3759], ["N", 0.5, 0.8333, 0.3759], ["N", 0.5, 0.3333, 0.3759], ["N", 0.6667, 0.6667, 0.3759], ["N", 0.8333, 1.0, 0.3759], ["N", 0.6667, 0.1667, 0.3759], ["N", 0.8333, 0.5, 0.3759], ["N", 0.0, 0.8333, 0.3759], ["N", 1.0, 0.3333, 0.3759], ["H", 0.3333, 1.0, 0.3534], ["H", 0.1667, 0.1667, 0.3534], ["H", 0.3333, 0.5, 0.3534], ["H", 0.5, 0.8333, 0.3534], ["H", 0.6667, 0.6667, 0.3534], ["H", 0.6667, 0.1667, 0.3534], ["H", 0.8333, 0.5, 0.3534], ["H", 0.0, 0.8333, 0.3534], ["H", 1.0, 0.3333, 0.3534], ["Ga", 0.9935, 0.5004, 0.0003], ["Ga", 0.1607, 0.8318, 0.0003], ["Ga", 0.997, 0.0001, 0.9989], ["Ga", 0.1638, 0.3337, 0.0005], ["Ga", 0.3281, 0.6675, 0.9972], ["Ga", 0.3292, 0.1691, 0.0014], ["Ga", 0.4974, 0.5015, 0.0002], ["Ga", 0.6649, 0.8319, 0.0004], ["Ga", 0.4979, 0.9998, 0.9987], ["Ga", 0.6634, 0.3322, 1.0], ["Ga", 0.8274, 0.664, 0.0021], ["Ga", 0.8303, 0.1637, 0.0006], ["N", 0.1632, 0.6665, 0.0137], ["N", 0.3304, 0.9997, 0.013], ["N", 0.163, 0.1687, 0.0148], ["N", 0.3312, 0.5036, 0.0132], ["N", 0.4943, 0.8321, 0.013], ["N", 0.4978, 0.3342, 0.0144], ["N", 0.6622, 0.6652, 0.0149], ["N", 0.8319, 0.9981, 0.0148], ["N", 0.662, 0.1657, 0.0139], ["N", 0.8281, 0.4965, 0.015], ["N", 0.9955, 0.8312, 0.0144], ["N", 0.9971, 0.3345, 0.0135], ["Ga", 0.1668, 0.6668, 0.0569], ["Ga", 0.3334, 0.9999, 0.0569], ["Ga", 0.1657, 0.1668, 0.0575], ["Ga", 0.3333, 0.5012, 0.0567], ["Ga", 0.4988, 0.8329, 0.0565], ["Ga", 0.5001, 0.3337, 0.0573], ["Ga", 0.666, 0.6666, 0.0576], ["Ga", 0.8337, 0.9996, 0.0573], ["Ga", 0.6658, 0.1665, 0.057], ["Ga", 0.8327, 0.4992, 0.0577], ["Ga", 0.9996, 0.8336, 0.0573], ["Ga", 0.9996, 0.3334, 0.057], ["N", 0.0, 0.5, 0.0715], ["N", 0.1667, 0.8333, 0.0715], ["N", 0.0, 0.0, 0.0715], ["N", 0.1667, 0.3333, 0.0715], ["N", 0.3333, 0.6667, 0.0715], ["N", 0.3333, 0.1667, 0.0715], ["N", 0.5, 0.5, 0.0715], ["N", 0.6667, 0.8333, 0.0715], ["N", 0.5, 0.0, 0.0715], ["N", 0.6667, 0.3333, 0.0715], ["N", 0.8333, 0.6667, 0.0715], ["N", 0.8333, 0.1667, 0.0715], ["Ga", 0.0, 0.5, 0.1147], ["Ga", 0.1667, 0.8333, 0.1147], ["Ga", 0.0, 0.0, 0.1147], ["Ga", 0.1667, 0.3333, 0.1147], ["Ga", 0.3333, 0.6667, 0.1147], ["Ga", 0.3333, 0.1667, 0.1147], ["Ga", 0.5, 0.5, 0.1147], ["Ga", 0.6667, 0.8333, 0.1147], ["Ga", 0.5, 0.0, 0.1147], ["Ga", 0.6667, 0.3333, 0.1147], ["Ga", 0.8333, 0.6667, 0.1147], ["Ga", 0.8333, 0.1667, 0.1147], ["N", 0.1667, 0.6667, 0.1288], ["N", 0.3333, 1.0, 0.1288], ["N", 0.1667, 0.1667, 0.1288], ["N", 0.3333, 0.5, 0.1288], ["N", 0.5, 0.8333, 0.1288], ["N", 0.5, 0.3333, 0.1288], ["N", 0.6667, 0.6667, 0.1288], ["N", 0.8333, 1.0, 0.1288], ["N", 0.6667, 0.1667, 0.1288], ["N", 0.8333, 0.5, 0.1288], ["N", 0.0, 0.8333, 0.1288], ["N", 1.0, 0.3333, 0.1288], ["Ga", 0.1667, 0.6667, 0.172], ["Ga", 0.3333, 1.0, 0.172], ["Ga", 0.1667, 0.1667, 0.172], ["Ga", 0.3333, 0.5, 0.172], ["Ga", 0.5, 0.8333, 0.172], ["Ga", 0.5, 0.3333, 0.172], ["Ga", 0.6667, 0.6667, 0.172], ["Ga", 0.8333, 1.0, 0.172], ["Ga", 0.6667, 0.1667, 0.172], ["Ga", 0.8333, 0.5, 0.172], ["Ga", 0.0, 0.8333, 0.172], ["Ga", 1.0, 0.3333, 0.172], ["N", 0.0, 0.5, 0.1861], ["N", 0.1667, 0.8333, 0.1861], ["N", 0.0, 0.0, 0.1861], ["N", 0.1667, 0.3333, 0.1861], ["N", 0.3333, 0.6667, 0.1861], ["N", 0.3333, 0.1667, 0.1861], ["N", 0.5, 0.5, 0.1861], ["N", 0.6667, 0.8333, 0.1861], ["N", 0.5, 0.0, 0.1861], ["N", 0.6667, 0.3333, 0.1861], ["N", 0.8333, 0.6667, 0.1861], ["N", 0.8333, 0.1667, 0.1861], ["Ga", 0.0, 0.5, 0.2293], ["Ga", 0.1667, 0.8333, 0.2293], ["Ga", 0.0, 0.0, 0.2293], ["Ga", 0.1667, 0.3333, 0.2293], ["Ga", 0.3333, 0.6667, 0.2293], ["Ga", 0.3333, 0.1667, 0.2293], ["Ga", 0.5, 0.5, 0.2293], ["Ga", 0.6667, 0.8333, 0.2293], ["Ga", 0.5, 0.0, 0.2293], ["Ga", 0.6667, 0.3333, 0.2293], ["Ga", 0.8333, 0.6667, 0.2293], ["Ga", 0.8333, 0.1667, 0.2293], ["N", 0.1667, 0.6667, 0.2435], ["N", 0.3333, 1.0, 0.2435], ["N", 0.1667, 0.1667, 0.2435], ["N", 0.3333, 0.5, 0.2435], ["N", 0.5, 0.8333, 0.2435], ["N", 0.5, 0.3333, 0.2435], ["N", 0.6667, 0.6667, 0.2435], ["N", 0.8333, 1.0, 0.2435], ["N", 0.6667, 0.1667, 0.2435], ["N", 0.8333, 0.5, 0.2435], ["N", 0.0, 0.8333, 0.2435], ["N", 1.0, 0.3333, 0.2435], ["H", 0.3333, 1.0, 0.266], ["H", 0.1667, 0.1667, 0.266], ["H", 0.3333, 0.5, 0.266], ["H", 0.5, 0.8333, 0.266], ["H", 0.6667, 0.6667, 0.266], ["H", 0.6667, 0.1667, 0.266], ["H", 0.8333, 0.5, 0.266], ["H", 0.0, 0.8333, 0.266], ["H", 1.0, 0.3333, 0.266], ["O", 0.3233, 0.158, 0.661], ["Zr", 0.6125, 0.6921, 0.6881], ["O", 0.3636, 0.347, 0.8467], ["O", 0.7701, 0.5765, 0.9096], ["O", 0.1732, 0.861, 0.6605], ["O", 0.328, 0.6883, 0.8546], ["O", 0.2781, 0.4558, 0.9047], ["O", 0.6881, 0.3784, 0.6616], ["O", 0.1832, 0.0059, 0.7053], ["O", 0.661, 0.36, 0.7877], ["O", 0.6245, 0.11, 0.7497], ["O", 0.49, 0.8426, 0.9068], ["O", 0.9065, 0.4849, 0.7066], ["Al", 0.507, 0.8096, 0.8685], ["O", 0.2585, 0.8539, 0.8802], ["Zr", 0.1528, 0.2146, 0.8304], ["O", 0.8582, 0.5693, 0.7564], ["O", 0.5453, 0.5194, 0.6617], ["Zr", 0.3442, 0.429, 0.7421], ["O", 0.0135, 0.9301, 0.7572], ["O", 0.1799, 0.3588, 0.959], ["Zr", 0.3252, 0.3334, 0.933], ["O", 0.6494, 0.3375, 0.9585], ["O", 0.0215, 0.0008, 0.9599], ["Zr", 0.9879, 0.3183, 0.6891], ["Zr", 0.1416, 0.7061, 0.847], ["Al", 0.5731, 0.4012, 0.6919], ["O", 0.7483, 0.2683, 0.8488], ["O", 0.979, 0.4564, 0.6563], ["O", 0.9827, 0.3596, 0.9016], ["O", 0.1518, 0.7498, 0.7581], ["Al", 0.2816, 0.7006, 0.7519], ["Al", 0.031, 0.6121, 0.7319], ["O", 0.4431, 0.6228, 0.716], ["Al", 0.1458, 0.9029, 0.7409], ["O", 0.8117, 0.1424, 0.9613], ["O", 0.1225, 0.648, 0.9121], ["Zr", 0.8268, 0.723, 0.7405], ["O", 0.4912, 0.0418, 0.659], ["Al", 0.8433, 0.9889, 0.6812], ["O", 0.6173, 0.2906, 0.7142], ["Zr", 0.1168, 0.4748, 0.9329], ["O", 0.6531, 0.474, 0.8361], ["Al", 0.2995, 0.0183, 0.8021], ["O", 0.8224, 0.0248, 0.9036], ["O", 0.0089, 0.4506, 0.7501], ["Zr", 0.7421, 0.6239, 0.8674], ["Zr", 0.3405, 0.5079, 0.8621], ["O", 0.683, 0.1591, 0.9101], ["Zr", 0.6305, 0.1191, 0.6958], ["O", 0.2724, 0.1604, 0.8052], ["Zr", 0.2783, 0.0401, 0.8795], ["O", 0.8919, 0.6744, 0.6592], ["O", 0.8068, 0.6299, 0.9617], ["Zr", 0.67, 0.9333, 0.7502], ["O", 0.2944, 0.667, 0.9559], ["O", 0.4439, 0.8495, 0.759], ["O", 0.6838, 0.7613, 0.7565], ["O", 0.0711, 0.2211, 0.7911], ["Al", 0.2952, 0.5939, 0.6942], ["O", 0.5474, 0.6652, 0.8661], ["O", 0.0434, 0.5459, 0.8165], ["O", 0.1305, 0.2854, 0.6577], ["Zr", 0.8187, 0.4368, 0.8194], ["Al", 0.6493, 0.4897, 0.9416], ["O", 0.1764, 0.4122, 0.8332], ["Al", 0.0292, 0.1017, 0.7587], ["O", 0.4705, 0.1174, 0.8177], ["O", 0.3142, 0.1726, 0.9605], ["O", 0.8586, 0.3161, 0.7918], ["O", 0.8563, 0.0611, 0.7603], ["O", 0.5089, 0.3546, 0.9155], ["Zr", 0.6825, 0.9857, 0.9372], ["O", 0.0402, 0.8713, 0.9111], ["O", 0.373, 0.6616, 0.6609], ["Zr", 0.7813, 0.3479, 0.7481], ["O", 0.9192, 0.6175, 0.8541], ["Al", 0.1637, 0.0097, 0.9413], ["O", 0.9933, 0.9791, 0.66], ["O", 0.4002, 0.3455, 0.7065], ["O", 0.8195, 0.1406, 0.6619], ["O", 0.7014, 0.8473, 0.6572], ["Zr", 0.0719, 0.4119, 0.7893], ["Al", 0.4446, 0.0044, 0.7478], ["Zr", 0.5345, 0.1838, 0.9267], ["O", 0.0142, 0.7584, 0.7153], ["O", 0.1486, 0.8347, 0.9583], ["O", 0.9852, 0.1317, 0.7025], ["Al", 0.8632, 0.5095, 0.6716], ["O", 0.4441, 0.4243, 0.7778], ["Al", 0.5722, 0.1173, 0.8475], ["O", 0.6725, 0.9488, 0.7057], ["Zr", 0.3178, 0.8209, 0.926], ["O", 0.2051, 0.8645, 0.8219], ["O", 0.6, 0.978, 0.8537], ["Zr", 0.1956, 0.1994, 0.6918], ["Zr", 0.843, 0.1996, 0.8801], ["O", 0.2115, 0.6616, 0.7149], ["O", 0.8211, 0.2335, 0.7152], ["O", 0.502, 0.0001, 0.9563], ["Zr", 0.9702, 0.6809, 0.9327], ["O", 0.2655, 0.544, 0.7674], ["O", 0.9902, 0.516, 0.959], ["Zr", 0.4858, 0.3302, 0.8088], ["O", 0.3264, 0.0167, 0.923], ["O", 0.9785, 0.1528, 0.859], ["Al", 0.0107, 0.8416, 0.6803], ["O", 0.1269, 0.0369, 0.8546], ["O", 0.1939, 0.1421, 0.9095], ["Al", 0.3205, 0.0061, 0.6786], ["O", 0.6575, 0.8291, 0.9606], ["O", 0.8389, 0.825, 0.8637], ["O", 0.1898, 0.4144, 0.705], ["O", 0.3071, 0.0147, 0.7633], ["O", 0.4996, 0.4878, 0.9591], ["O", 0.4184, 0.9985, 0.7098], ["O", 0.186, 0.2261, 0.7406], ["Zr", 0.9697, 0.9886, 0.8857], ["O", 0.6769, 0.5695, 0.7104], ["O", 0.8341, 0.8335, 0.701], ["O", 0.484, 0.152, 0.8769]]}, "definitions": "The barrier for holes is the channel's valence edge less the insulator's, and that for electrons is the insulator's conduction edge less the channel's. By our own rule, the glass's valence edge passes over one filled level for every 20 anions, which in oxides usually puts it 0.2 to 0.7 eV under the highest, and with nitrogen can put it further. Its conduction edge passes over up to as many empty levels that are spread over fewer than ten atoms.", "run_times": ["r²SCAN and HSE06 on the channel's crystal (4 atoms): 11 s on 16 vCPUs (Intel Xeon).", "melt, quench and vibrations of the glass with PET-MAD, 6 runs (112 atoms): 2,454 to 3,212 s each on 4 vCPUs (AMD EPYC).", "r²SCAN relaxation of the glass in the DFT code, 6 runs (112 atoms): 98 to 473 s each on 16 vCPUs (AMD EPYC, Intel Xeon).", "levels of the glass in the DFT code, once with HSE06 and twice with dielectric-dependent PBE0, 6 runs (112 atoms): 279 to 484 s each on 16 vCPUs (AMD EPYC, Intel Xeon).", "melt and quench of the insulator on the channel with PET-MAD, 10 runs (289 atoms): 643 to 2,499 s each on 16 vCPUs (AMD EPYC, Intel Xeon).", "r²SCAN relaxation of the stack in the DFT code, 10 runs (379 atoms): 356 to 819 s each on 16 vCPUs (AMD EPYC, Intel Xeon)."]}